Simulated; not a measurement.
{"material": "amorphous Al₂Ca₂O₅ on 4H-SiC", "family": "amorphous insulators on GaN and silicon carbide", "design": {"channel": "4H-SiC", "host": "Ca", "guest": "Al", "share": 0.5, "nitrogen": 0}, "what": "one cell of amorphous Al₂Ca₂O₅", "formula": "Al26Ca26O65", "method": "Quenched from the melt with the learned potential PET-MAD, which also gave the vibrations, and relaxed with its cell in r²SCAN (our DFT code). The gap with vibrations is from one snapshot, so its difference from the gap at rest is noisy. A gap is at Γ. It passes over one filled level for every 20 anions, and up to as many empty ones that are spread over fewer than ten atoms. Our DFT code is version 0.2.0, and VASP is version 6.6.1, in our patched build r10. PET-MAD gives forces in two ways, as the gradient of its energy and by a quicker direct prediction, which needn't agree with it. This cell was quenched with the gradient, and the glasses in the method's own check against measurements with the direct forces. The optical permittivity is from r²SCAN in VASP.", "check_against_measurements": {"summary": "Barriers for holes were compared with 18 photoemission values from three groups, mostly of simple oxides on GaN. A change of insulator within one group's values was 0.63 eV off, against 1.03 eV for predicting no change, but among the metal oxides alone it was hardly better than predicting no change. Barriers for electrons failed the same check (1.6 eV off, no better than no change), and oxynitrides, the interface's own dipole and the other properties are unchecked.", "properties": {"barrier for holes": {"bar": "missed, with an error in a change of 0.63 eV, where 0.5 was allowed and predicting no change gives 1.03", "least_change_taken_as_resolved": "0.65 eV"}}, "failed": {"barrier for electrons": "an error in a change of 1.63 eV, against a bar of 0.50 and 1.60 for predicting no change"}}, "known_limit": "Against 12 measured cases on GaN and SiC, ten of this method's conduction edges were within about 0.8 eV, as often high as low. MgO's was about 3 eV too low, and that of an oxide of Al and Ti 1.5 eV too high. So a change in the barrier for electrons between insulators was no better than predicting none.", "caveats": ["By our own rule, a cell is partly crystallised if its cations' strongest Bragg peak is over half a perfect crystal's. Glassy ones have 0.15 to 0.4 of it, and some lie between.", "The hybrid's gaps of these glasses can miss those of real films by about 2 eV either way. Silica's is 9.9 eV against a measured 8.9 (Afanas'ev and Stesmans, 2000), and MgO's barriers on GaN are 2.3 eV for holes and 0.1 for electrons, against a measured 1.2 and 2.8 (Supardan and colleagues, 2019)."], "quench_ps": 13.8, "partly_crystallised": false, "density_g_cm3": 2.8, "optical_permittivity_zz": 2.815, "gap_ev": {"r2scan": 3.927, "hse06": 4.897, "dielectric_dependent_pbe0": 6.577, "dielectric_dependent_pbe0_with_vibrations": 6.079}, "cations": {"Al": {"anions_around": 4.038, "median_bond_angstrom": 1.765}, "Ca": {"anions_around": 5.538, "median_bond_angstrom": 2.379}}, "largest_force_left_ev_angstrom": 0.04, "structure_from_learned_potential": {"lattice_angstrom": [[11.854, 0.0, 0.0], [0.0, 11.854, 0.0], [0.0, 0.0, 11.854]], "sites_fractional": [["O", 0.0439, 0.2003, 0.6248], ["O", 0.1023, 0.8685, 0.9199], ["O", 0.7991, 0.2793, 0.4326], ["Ca", 0.0553, 0.5705, 0.6629], ["Al", 0.0728, 0.2476, 0.0348], ["O", 0.8884, 0.5454, 0.1542], ["O", 0.3225, 0.1233, 0.9522], ["Al", 0.4696, 0.042, 0.1958], ["Ca", 0.1497, 0.0252, 0.5641], ["Al", 0.2521, 0.6053, 0.4921], ["O", 0.975, 0.7481, 0.2973], ["Al", 0.9567, 0.8431, 0.9357], ["Al", 0.3518, 0.9751, 0.6962], ["O", 0.7148, 0.8699, 0.14], ["Al", 0.5799, 0.5547, 0.7604], ["O", 0.1416, 0.1231, 0.382], ["Al", 0.3711, 0.4301, 0.641], ["Ca", 0.7804, 0.6944, 0.2191], ["Al", 0.9934, 0.305, 0.7141], ["Al", 0.0428, 0.7846, 0.429], ["O", 0.5155, 0.5538, 0.8918], ["O", 0.7289, 0.1924, 0.2159], ["O", 0.86, 0.5672, 0.7119], ["O", 0.8373, 0.0125, 0.7019], ["Al", 0.9063, 0.8809, 0.6751], ["Ca", 0.7311, 0.6311, 0.5456], ["O", 0.8708, 0.9517, 0.9736], ["O", 0.9697, 0.7525, 0.0586], ["O", 0.392, 0.3294, 0.7502], ["O", 0.9256, 0.0672, 0.3392], ["O", 0.9433, 0.2887, 0.0841], ["Al", 0.2257, 0.1732, 0.273], ["O", 0.1775, 0.3405, 0.9829], ["Ca", 0.1707, 0.0262, 0.015], ["Ca", 0.6238, 0.2527, 0.3691], ["O", 0.1499, 0.1818, 0.1461], ["Ca", 0.4826, 0.0238, 0.94], ["Ca", 0.1562, 0.2986, 0.4837], ["O", 0.3292, 0.9419, 0.5515], ["O", 0.184, 0.7365, 0.1726], ["O", 0.8185, 0.6032, 0.9401], ["O", 0.3375, 0.7094, 0.5498], ["O", 0.0553, 0.9101, 0.6881], ["O", 0.6283, 0.8808, 0.9154], ["Ca", 0.5418, 0.7521, 0.0293], ["Al", 0.7266, 0.9408, 0.0078], ["Ca", 0.4414, 0.185, 0.6285], ["O", 0.5762, 0.1395, 0.5126], ["O", 0.1081, 0.6556, 0.4728], ["O", 0.4519, 0.9149, 0.1198], ["O", 0.7312, 0.7541, 0.3908], ["Ca", 0.5336, 0.351, 0.886], ["Ca", 0.3276, 0.6663, 0.7315], ["Al", 0.9359, 0.608, 0.0306], ["Ca", 0.1886, 0.6934, 0.9806], ["O", 0.8465, 0.532, 0.438], ["Ca", 0.5744, 0.4614, 0.1548], ["O", 0.3731, 0.3427, 0.5181], ["Ca", 0.5705, 0.8148, 0.2915], ["O", 0.142, 0.694, 0.7681], ["O", 0.0939, 0.3988, 0.7692], ["Al", 0.6569, 0.1953, 0.088], ["Al", 0.7919, 0.8514, 0.4807], ["O", 0.7769, 0.8057, 0.6209], ["Al", 0.8828, 0.3934, 0.4685], ["O", 0.3909, 0.7921, 0.3445], ["O", 0.3042, 0.5291, 0.3756], ["O", 0.5413, 0.8739, 0.5067], ["O", 0.1278, 0.9009, 0.3969], ["O", 0.8949, 0.7882, 0.8091], ["O", 0.582, 0.6502, 0.1876], ["O", 0.8751, 0.3166, 0.8139], ["Ca", 0.273, 0.8944, 0.251], ["O", 0.2427, 0.509, 0.6087], ["Al", 0.3982, 0.8285, 0.4893], ["Al", 0.3737, 0.3936, 0.3758], ["Al", 0.0512, 0.7991, 0.1806], ["Ca", 0.9119, 0.2465, 0.266], ["O", 0.0806, 0.9466, 0.1847], ["O", 0.6681, 0.432, 0.7541], ["Al", 0.5893, 0.0064, 0.4582], ["Ca", 0.3366, 0.2579, 0.0844], ["O", 0.2753, 0.1025, 0.6835], ["Al", 0.8123, 0.4258, 0.728], ["O", 0.5135, 0.1558, 0.1103], ["Al", 0.3897, 0.5364, 0.9674], ["O", 0.6615, 0.3319, 0.029], ["O", 0.4252, 0.416, 0.0423], ["O", 0.0107, 0.3732, 0.3931], ["Al", 0.1455, 0.4559, 0.8984], ["Ca", 0.9999, 0.5491, 0.3179], ["O", 0.2707, 0.5345, 0.8804], ["Al", 0.0572, 0.0109, 0.3211], ["O", 0.7388, 0.9851, 0.4522], ["O", 0.5043, 0.3894, 0.3103], ["Ca", 0.6403, 0.8951, 0.724], ["O", 0.4867, 0.0142, 0.7424], ["O", 0.2739, 0.3044, 0.3113], ["Ca", 0.3574, 0.6431, 0.2294], ["O", 0.6987, 0.0895, 0.9921], ["Ca", 0.8321, 0.4001, 0.9965], ["O", 0.0611, 0.15, 0.9216], ["Ca", 0.8542, 0.1214, 0.533], ["O", 0.563, 0.0159, 0.3096], ["Al", 0.8032, 0.6674, 0.8064], ["O", 0.2935, 0.8654, 0.778], ["Ca", 0.2289, 0.2195, 0.8194], ["Al", 0.1462, 0.84, 0.7777], ["O", 0.3701, 0.6618, 0.0402], ["O", 0.0535, 0.5484, 0.9682], ["O", 0.6626, 0.6753, 0.7527], ["Ca", 0.7648, 0.0124, 0.2592], ["O", 0.9034, 0.3804, 0.6159], ["O", 0.4724, 0.5388, 0.6615], ["O", 0.9392, 0.8536, 0.5101], ["O", 0.3323, 0.0787, 0.2383], ["Ca", 0.8772, 0.1121, 0.8706]]}, "structure_after_r2scan": {"lattice_angstrom": [[11.724, -0.048, -0.197], [-0.048, 12.009, -0.183], [-0.197, -0.183, 11.733]], "sites_fractional": [["O", 0.0365, 0.1985, 0.6195], ["O", 0.1063, 0.8699, 0.9266], ["O", 0.8029, 0.272, 0.4359], ["Ca", 0.057, 0.5694, 0.6675], ["Al", 0.0707, 0.2455, 0.0336], ["O", 0.8871, 0.5455, 0.1452], ["O", 0.3258, 0.1309, 0.9554], ["Al", 0.4667, 0.0417, 0.194], ["Ca", 0.1444, 0.0229, 0.5645], ["Al", 0.2503, 0.6041, 0.4933], ["O", 0.9729, 0.7462, 0.2956], ["Al", 0.9588, 0.8483, 0.9403], ["Al", 0.3526, 0.9791, 0.6958], ["O", 0.7119, 0.8678, 0.1356], ["Al", 0.5808, 0.5562, 0.76], ["O", 0.1448, 0.1226, 0.3814], ["Al", 0.3647, 0.4292, 0.6443], ["Ca", 0.781, 0.6983, 0.211], ["Al", 0.9915, 0.3041, 0.712], ["Al", 0.0441, 0.7858, 0.4294], ["O", 0.5164, 0.561, 0.892], ["O", 0.7319, 0.1898, 0.2194], ["O", 0.8594, 0.5727, 0.7061], ["O", 0.8382, 0.0128, 0.7054], ["Al", 0.9087, 0.8835, 0.6796], ["Ca", 0.7309, 0.6313, 0.5385], ["O", 0.871, 0.9552, 0.9781], ["O", 0.9685, 0.7513, 0.0551], ["O", 0.3886, 0.3312, 0.7523], ["O", 0.9279, 0.0608, 0.338], ["O", 0.9363, 0.2782, 0.0777], ["Al", 0.2271, 0.1698, 0.2719], ["O", 0.1747, 0.3429, 0.9925], ["Ca", 0.1779, 0.0302, 0.0167], ["Ca", 0.6235, 0.2497, 0.3704], ["O", 0.1435, 0.1786, 0.1466], ["Ca", 0.4813, 0.0227, 0.9366], ["Ca", 0.1552, 0.2957, 0.4867], ["O", 0.3243, 0.9365, 0.5525], ["O", 0.1822, 0.7271, 0.1755], ["O", 0.8119, 0.6057, 0.9319], ["O", 0.341, 0.7077, 0.5524], ["O", 0.0589, 0.913, 0.6952], ["O", 0.6257, 0.8775, 0.9084], ["Ca", 0.5426, 0.7551, 0.0275], ["Al", 0.7247, 0.9397, 0.0052], ["Ca", 0.4413, 0.1872, 0.6295], ["O", 0.5742, 0.1403, 0.5122], ["O", 0.1064, 0.6574, 0.4734], ["O", 0.4478, 0.9174, 0.112], ["O", 0.7331, 0.7533, 0.3869], ["Ca", 0.5335, 0.3591, 0.8871], ["Ca", 0.3332, 0.6678, 0.7357], ["Al", 0.9326, 0.6085, 0.0228], ["Ca", 0.1859, 0.6917, 0.9785], ["O", 0.8387, 0.5233, 0.4301], ["Ca", 0.5831, 0.4632, 0.1666], ["O", 0.3642, 0.3411, 0.5189], ["Ca", 0.5703, 0.8124, 0.2928], ["O", 0.1496, 0.6997, 0.7712], ["O", 0.1006, 0.3909, 0.7691], ["Al", 0.6551, 0.1946, 0.091], ["Al", 0.7941, 0.852, 0.48], ["O", 0.7809, 0.8053, 0.6191], ["Al", 0.8832, 0.3909, 0.4664], ["O", 0.3912, 0.786, 0.3446], ["O", 0.3018, 0.5261, 0.3763], ["O", 0.5412, 0.8773, 0.5106], ["O", 0.1304, 0.8989, 0.395], ["O", 0.8961, 0.7915, 0.8109], ["O", 0.5841, 0.6503, 0.1858], ["O", 0.8749, 0.3208, 0.8103], ["Ca", 0.2767, 0.8881, 0.2456], ["O", 0.2382, 0.5103, 0.6089], ["Al", 0.397, 0.8258, 0.4913], ["Al", 0.3739, 0.3943, 0.3782], ["Al", 0.0518, 0.7942, 0.1817], ["Ca", 0.9175, 0.2376, 0.2644], ["O", 0.0839, 0.9398, 0.1818], ["O", 0.6699, 0.4359, 0.7567], ["Al", 0.5883, 0.0067, 0.46], ["Ca", 0.3402, 0.2681, 0.0922], ["O", 0.2757, 0.1046, 0.6814], ["Al", 0.8148, 0.4328, 0.7272], ["O", 0.5121, 0.1602, 0.1227], ["Al", 0.3927, 0.5419, 0.9697], ["O", 0.6601, 0.3283, 0.033], ["O", 0.4291, 0.4266, 0.0483], ["O", 0.0115, 0.3736, 0.3913], ["Al", 0.1461, 0.4517, 0.9022], ["Ca", 0.9937, 0.5472, 0.317], ["O", 0.2696, 0.5315, 0.8822], ["Al", 0.0606, 0.0068, 0.3181], ["O", 0.7383, 0.983, 0.4537], ["O", 0.5088, 0.395, 0.3211], ["Ca", 0.6405, 0.8973, 0.7176], ["O", 0.4907, 0.0217, 0.7396], ["O", 0.2824, 0.3007, 0.3009], ["Ca", 0.3539, 0.6355, 0.2286], ["O", 0.6894, 0.0851, 0.9949], ["Ca", 0.8308, 0.3987, 0.9974], ["O", 0.0631, 0.1493, 0.9165], ["Ca", 0.858, 0.1186, 0.5347], ["O", 0.5607, 0.011, 0.3095], ["Al", 0.8014, 0.673, 0.8004], ["O", 0.3004, 0.8759, 0.7855], ["Ca", 0.2287, 0.2195, 0.8204], ["Al", 0.1524, 0.8442, 0.784], ["O", 0.3694, 0.668, 0.0401], ["O", 0.0488, 0.5463, 0.9602], ["O", 0.6594, 0.6767, 0.7422], ["Ca", 0.7605, 0.0114, 0.2598], ["O", 0.9093, 0.3889, 0.6158], ["O", 0.468, 0.5353, 0.6625], ["O", 0.9433, 0.8598, 0.5098], ["O", 0.3279, 0.0713, 0.2361], ["Ca", 0.8749, 0.1141, 0.8761]]}, "run_times": ["r²SCAN and HSE06 on the channel's crystal in our DFT code (8 atoms): 8 s on 16 vCPUs (Intel Xeon).", "melt and quench of the insulator on the channel with PET-MAD, 10 runs (288 atoms): 717 to 1,830 s each on 16 vCPUs (AMD EPYC, Intel Xeon).", "r²SCAN relaxation of the stack in our DFT code, 10 runs (384 atoms): 203 to 526 s each on 16 vCPUs (AMD EPYC, Intel Xeon).", "melt, quench and vibrations of the glass with PET-MAD, on its energy's gradient, 6 runs (117 atoms): 3,481 to 6,362 s each on 4 vCPUs (AMD EPYC).", "r²SCAN relaxation of the glass in our DFT code, 6 runs (117 atoms): 161 to 256 s each on 16 vCPUs (AMD EPYC, Intel Xeon).", "levels of the glass in our DFT code, once with HSE06 and twice with dielectric-dependent PBE0, 6 runs (117 atoms): 196 to 390 s each on 16 vCPUs (AMD EPYC, Intel Xeon)."]}